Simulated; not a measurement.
{"formula": "HfS3", "space_group": "Cmcm", "property": "point defect", "of": {"defect": "S vacancy", "site": ["S", "8g", 0.2042, 0.9111, 0.25]}, "method": {"name": "HSE06 supercell at one k-point, with the atoms held where r²SCAN+rVV10 left them after a search in PBEsol, and corrected for its size", "program": "VASP 6.6.1, with our DFT code for the band gap and the permittivities, and pydefect 0.10.1 for the correction", "known_error": "Seven anion vacancies' levels were 0.5 eV from measured ones on average."}, "notes": ["VASP then ran HSE06 on three of the defect's structures and on the perfect cell, with the atoms held. Those are the states that were stable in r²SCAN or might become so, and the hybrid hasn't tested any other charge. The valence-band top is the perfect cell's highest level, moved by r²SCAN's step from its k-point to the true top, and the gap of 1.8 eV is HSE06's by our DFT code. These values leave out spin–orbit coupling, which hardly changes the ground state's gap.", "Only the nearest neighbours are listed, so longer bonds may be left out.", "The remaining notes are on the crystal's structure and ground state.", "The gap in r²SCAN+rVV10 is typically 20 to 30% too narrow, by our tests."], "caution": "Some of these results are doubtful; see the notes after them.", "values": {"host_band_gap_eV": 1.79, "stable_charges": [0], "transition_levels": []}, "structure": {"cell": {"a": 5.1, "b": 18.193, "c": 3.596}, "sites": [["Hf", "4c", 0, 0.1742, 0.25], ["S", "4c", 0, 0.7239, 0.25], ["S", "8g", 0.2042, 0.9111, 0.25]], "relaxed_in": "r²SCAN+rVV10", "starting_structure": "a calculated one from the Alexandria database"}, "ground_state": {"method": "r²SCAN+rVV10", "program": "our DFT code", "energy_above_hull_meV_per_atom": 8, "magnetic_order": "none"}, "notes_on_the_results": {"notes": ["Charges from +2 to −2 were calculated, in a supercell of 48 atoms whose images lie 10.1 Å apart. There, at one mean-value k-point, away from Γ, VASP relaxed nine defect structures with PBEsol, and then, with r²SCAN+rVV10, the best at each charge that the defect held. A relaxation stops, often at its first step in the second functional, once it is predicted to gain under 4 meV more in the first or 8 meV in the second, and that gain is counted. One that runs out of steps may have up to 50 meV left. The size correction (after Kumagai and Oba) uses a static permittivity of 5.5 to 14.3 by axis. Of two sites it is on the one that is lowest at a charge of 0, by 3.12 eV in PBEsol. Its other charges were started only there, and on another site its levels may differ.", "The defect is neutral at every Fermi level, with no level found in the gap. No positive state was found to be stable in the gap. No negative state was found to be stable in the gap (though the crossing (0/−2) lies only 0.04 eV inside the conduction band).", "Counting from the valence-band top, the study from r²SCAN+rVV10's energies, in the same gap, has (0/−2) at 1.61 eV.", "At a charge of 0, one S atom nearby moves 1.0 Å, to lie between two empty sites, and then has 2 Hf at 2.43 Å.", "At a charge of −2, HSE06 leaves a force of 0.7 eV/Å, net of any in the perfect cell, on an atom of a localised state that misses being stable by 0.07 eV, so that state might gain up to some tenths of an eV by relaxing.", "The remaining notes are on the crystal's structure and ground state.", "The crystal lies 8 meV per atom above another structure of this formula, one from the Materials Project in space group P2_1/m."]}, "run_times": {"this_property": ["Our DFT code, r²SCAN single point, 2 runs (8 atoms): 8 s (60 k-points) and 10 s (224 k-points) on 4 vCPUs (AMD EPYC).", "Our DFT code, r²SCAN single point with band energies, 2 runs (8 atoms, 60 k-points): 6 s (bands at 4 k-points) and 10 s (bands at 68 k-points) on 4 vCPUs (AMD EPYC).", "Our DFT code, HSE06 single point with band energies (8 atoms, 96 k-points, bands at 1 k-point): 47 s on 16 vCPUs (AMD EPYC).", "Our DFT code, r²SCAN single point with band energies (8 atoms, 140 k-points, bands at 4 k-points): 5 s on 4 vCPUs (AMD EPYC).", "Our DFT code, r²SCAN DFPT Γ-point phonons, permittivity and Born charges with their ground state (8 atoms, 140 k-points, 480-point k-mesh for the density and further k-points of its own for the field's response): 55 s on 16 vCPUs (AMD EPYC).", "pydefect, finite-size charge corrections, 11 runs: 2 to 3 s each on 4 vCPUs (AMD EPYC), summing to 28 s.", "Its runs, timed or not, include those on the perfect crystal, and the semilocal search for the defect's structures."]}}